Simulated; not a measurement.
{"formula": "C14H9BrOS", "space_group": "P2_1", "property": "effective masses", "method": {"name": "r²SCAN+rVV10 without spin–orbit coupling or phonons, as the bare bands' conductivity masses, averaged over each edge's carriers at 300 K", "program": "The DFT code and BoltzTraP2 26.3.1"}, "notes": ["A carrier's mass is the harmonic mean over directions.", "The distance to the next band is the least at one k-point, among the states within 0.1 eV of the edge.", "A density-of-states mass gives the effective density of states at 300 K, and can lie under the conductivity mass where a band isn't parabolic.", "Values are capped at 50 mₑ. A heavier mass is only rough, and the interpolation's noise can make it far too light.", "Coordinates of k are in the reciprocal axes of the conventional cell.", "The remaining notes are on the crystal's structure and ground state.", "In a crystal of molecules, the gap in r²SCAN+rVV10 was typically 35 to 45% narrower than by G₀W₀ in our tests."], "values": {"electron_mass_mₑ": 3.7, "electron_masses_by_direction_mₑ": {"along a": 2.1, "along b": 3.2, "along c": 27}, "electron_density_of_states_mass_mₑ": 2.7, "effective_density_of_conduction_states_at_300_K_per_cm3": 1.1e+20, "conduction_bottom_at": "zone-boundary point k = (0.5, 0, −0.5)", "distance_to_the_next_conduction_band_eV": 0.0, "hole_mass_mₑ": 10, "hole_masses_by_direction_mₑ": {"along b": 4.0, "at 3° from c": 26, "at 3° from the normal to the bc plane": "over 50"}, "hole_density_of_states_mass_mₑ": 13, "effective_density_of_valence_states_at_300_K_per_cm3": 1.1e+21, "valence_top_at": "near k = (0, 0.43, 0)", "distance_to_the_next_valence_band_eV": 0.0}, "structure": {"cell": {"a": 5.933, "b": 4.92, "c": 18.597, "beta": 91.83}, "sites": [["C", "2a", 0.0137, 0, 0.3177], ["C", "2a", 0.0303, 0.8043, 0.583], ["C", "2a", 0.0609, 0.2752, 0.8067], ["C", "2a", 0.0996, 0.1159, 0.381], ["C", "2a", 0.1518, 0.7792, 0.9462], ["C", "2a", 0.1538, 0.6099, 0.8867], ["C", "2a", 0.2006, 0.568, 0.7098], ["C", "2a", 0.2419, 0.8731, 0.6114], ["C", "2a", 0.2704, 0.4217, 0.7781], ["C", "2a", 0.3298, 0.758, 0.6744], ["C", "2a", 0.33, 0.6117, 0.839], ["C", "2a", 0.3336, 0.9567, 0.9562], ["C", "2a", 0.4892, 0.4626, 0.0912], ["C", "2a", 0.4895, 0.2868, 0.1501], ["H", "2a", 0.0352, 0.3981, 0.466], ["H", "2a", 0.0148, 0.775, 0.9833], ["H", "2a", 0.0946, 0.0694, 0.8257], ["H", "2a", 0.2661, 0.0641, 0.4023], ["H", "2a", 0.3388, 0.0908, 1.0025], ["H", "2a", 0.3499, 0.285, 0.1864], ["H", "2a", 0.3504, 0.6027, 0.0819], ["H", "2a", 0.4047, 0.2761, 0.7679], ["H", "2a", 0.4962, 0.8143, 0.6951], ["O", "2a", 0.0137, 0.9305, 0.1319], ["S", "2a", 0.1523, 0.7585, 0.2653], ["Br", "2a", 0.4147, 0.136, 0.5623]], "relaxed_in": "r²SCAN+rVV10", "starting_structure": "a measured one from the Crystallography Open Database"}, "ground_state": {"method": "r²SCAN+rVV10", "program": "dft", "energy_above_hull_meV_per_atom": 211, "magnetic_order": "none"}, "notes_on_the_results": {"notes": ["Holes, whose edge lies at a point near k = (0, 0.43, 0): 3.97 mₑ along b, 26.5 at 3° from c and 110 at 3° from the normal to the bc plane, with a harmonic mean of 10.0. Their density-of-states mass, with all bands and valleys, is 12.8 mₑ. At the edge's own wavevector, the next band lies 0.03 eV lower. Among the states within 0.1 eV of the edge, that vertical distance falls to zero."], "on_the_method": {"known_error": "We have no test on crystals of molecules or on bands as narrow as its electrons' and holes', whose masses depend strongly on the functional, and whose real carriers often hop as small polarons."}}, "run_times": {"this_property": ["r²SCAN+rVV10 single point with band energies, 6 runs (52 atoms, 18 k-points): from 20 s (bands at 1 k-point) to 3.6 min (bands at 320 k-points) on 16 vCPUs (Intel Xeon), summing to 9.5 min.", "BoltzTraP2, band interpolation and Boltzmann transport (52 atoms, 8 bands, 358 irreducible k-points): 4 s on 4 vCPUs (Intel Xeon).", "Together these used 2.5 vCPU-hours."]}}